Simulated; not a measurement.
{"formula": "BaPd2SnP", "space_group": "P4/nmm", "property": "orbital make-up of the electronic states", "method": {"name": "r²SCAN, with Löwdin's projections of the states", "program": "our DFT code", "known_error": "In our tests on 61 crystals, our DFT code and VASP agreed within 0.05 eV on a centre and 1 point on a share nine times in ten, but another choice of orbitals often changes a share by 10 to 60% of itself, and typically moves a centre by 0.1 eV, or by 0.3 for an early metal's d and 0.7 for a metal's p."}, "notes": ["Our DFT code projects the states on free atoms' orbitals, made orthogonal by Löwdin's method, and our own script averages over energy, so counts and shares are approximate.", "A shell's centre is the mean energy of the middle 80% of its filled states, over all its element's atoms, and its marks are the means around their 10% and 90% points. Its count includes its share of the bonds, so a formally empty shell has one too.", "Energies are from the Fermi level, and states are counted down to −12 eV, or −17 for Ba 5p, Sn 5s, Sn 5p and P 3p. A shell may have gaps between its marks, so its centre is a mean and needn't be a level. Weight in a distant band can pull a mark far out, and the centre too.", "Densities of states are of both spins, and are converged to about 5%, except beside narrow peaks and in dips. Those at the Fermi level are averaged over about 0.1 eV, so beside a steep edge they take in its tail.", "The rest of the states lies in shells that aren't named, such as most elements' outer s, or in no orbital, as between the atoms. Most metals' empty p shells aren't projected on, so their neighbours' counts and shares take in part of that weight.", "The empty d shell of Ba is projected on for the shares, and not for the counts.", "The d shell of Ba is wide enough to take in part of the neighbours' states, so its weight at the Fermi level can be too high.", "These states are calculated without spin–orbit coupling, which would split Ba 5p and Sn 5p."], "structure": {"origin_choice": 2, "cell": {"a": 4.49, "c": 10.657}, "sites": [["Ba", "2c", 0.25, 0.25, 0.2295], ["Pd", "2a", 0.75, 0.25, 0], ["Pd", "2c", 0.25, 0.25, 0.6542], ["Sn", "2b", 0.75, 0.25, 0.5], ["P", "2c", 0.25, 0.25, 0.887]], "relaxed_in": "r²SCAN", "starting_structure": "a calculated one from the Open Quantum Materials Database"}, "values": {"filled_shells": {"Ba 5p": {"electrons_per_atom": 6.0, "centre_eV": -13.19, "lower_mark_eV": -13.5, "upper_mark_eV": -11.6}, "Pd 4d": {"electrons_per_atom": 9.3, "centre_eV": -3.21, "lower_mark_eV": -4.8, "upper_mark_eV": -1.6}, "Sn 5s": {"electrons_per_atom": 1.5, "centre_eV": -7.34, "lower_mark_eV": -9.6, "upper_mark_eV": -1.8}, "Sn 5p": {"electrons_per_atom": 2.8, "centre_eV": -2.96, "lower_mark_eV": null, "upper_mark_eV": -0.5}, "P 3p": {"electrons_per_atom": 4.0, "centre_eV": -3.42, "lower_mark_eV": -5.2, "upper_mark_eV": -0.5}}, "states_at_the_fermi_level_per_eV_per_atom": 0.51, "mean_states_per_eV_per_atom_in_ranges_from_the_fermi_level": {"−1.5 to 0 eV": 0.58, "−0.3 to 0 eV": 0.54, "0 to 0.3 eV": 0.53, "0 to 1.5 eV": 0.38}, "shares_at_the_fermi_level_percent": {"Pd 4d": 29, "P 3p": 27, "Ba 5d": 17, "Sn 5p": 16, "Sn 5s": 3, "the rest": 7}, "states_at_the_fermi_level_per_eV_per_atom_of_its_element": {"Ba 5d": 0.44, "Pd 4d": 0.37, "Sn 5s": 0.07, "Sn 5p": 0.4, "P 3p": 0.69}}, "ground_state": {"method": "r²SCAN", "program": "our DFT code", "energy_above_hull_meV_per_atom": 80, "magnetic_order": "none"}, "notes_on_the_results": {"notes": ["Part of Sn 5p lies far down, among the s bands, which pull its lower mark down to −7.3 eV, so that isn't given as a value.", "Within 1.5 eV of the Fermi level the density of states, per eV and atom and averaged over about 0.1 eV, is highest (0.80) at −0.95 eV. It stays above half of that from −1.18 to +0.58 eV. Within 1.5 eV of the Fermi level it is lowest (0.16) at the upper end of that range."]}, "run_times": {"this_property": ["Our DFT code, r²SCAN single point with density of states, 2 runs (10 atoms, 256 k-points, 1,575-point k-mesh for the density of states): 27 to 47 s each on 16 vCPUs (Intel Xeon).", "Of these, the runs added for the analysis of the shells (methods run: r²SCAN) used 7.2 vCPU-minutes.", "Of these, the runs added for the analysis of the Fermi level (methods run: r²SCAN) used 13 vCPU-minutes.", "A calculation may also rest on runs that weren't added for it."]}}